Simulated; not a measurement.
{"formula": "C2H3KN8O2", "space_group": "P-1", "property": "Seebeck coefficient against doping and temperature", "of": {"carriers": "electrons"}, "method": {"name": "Boltzmann equation at a constant relaxation time, on r²SCAN's bands with spin–orbit coupling and without rVV10", "program": "The DFT code and BoltzTraP2 26.3.1", "known_error": "In our only tests with gaps over 1 eV in r²SCAN, on three oxides and TiCoSb, whose gaps reach 2.2 eV, it fell short of all 14 measured coefficients, typically by a third. Our checks add no k-points between the lines that a note describes, so a value can occasionally be off by several times what they show, above all where many bands cross near an edge, as in a supercell."}, "notes": ["Each mass is that of one parabolic band with as many electrons and the same conductivity or Seebeck coefficient.", "The values without an axis are for grains of all orientations side by side. In so low a symmetry the axes are the conductivity's principal ones, which are found anew at each doping and temperature.", "While one sign of carrier conducts, the coefficient depends on how the relaxation time changes with energy, and not on its length. The second set of values has scattering in proportion to the density of states, which in doped crystals missed measurements by more, nearly always falling short, and sometimes had the wrong sign.", "The highest power factor is sought among the dopings of 10¹⁷ to 10²¹ per cm³ that give the coefficient the carriers' own sign, and leave the Fermi level within 0.5 eV of the gap.", "Doping only moves the Fermi level in the static crystal's bands, which is crude at 10²¹ per cm³. Phonon drag and polarons are left out, and whether the crystal can be so doped or so heated isn't calculated.", "The remaining notes are on the crystal's structure and ground state.", "The gap in r²SCAN+rVV10 is typically 20 to 30% too narrow, by our tests."], "caution": "The crystal's structure or ground state is in some doubt; see the notes after the results.", "values": {"net_doping_per_cm3": [1e+18, 1e+19, 1e+20, 1e+21], "seebeck_coefficient_microvolt_per_K": {"300 K": [-643, -445, -251, -77], "600 K": [-714, -516, -318, -124], "900 K": [-748, -550, -351, -152]}, "seebeck_coefficient_with_scattering_by_density_of_states_microvolt_per_K": {"300 K": [-592, -395, -201, -30], "600 K": [-668, -470, -272, -78], "900 K": [-710, -512, -313, -114]}, "seebeck_coefficient_by_axis_microvolt_per_K": {"best conducting": {"300 K": [-642, -444, -249, -76], "600 K": [-712, -514, -316, -122], "900 K": [-746, -547, -349, -149]}, "second": {"300 K": [-640, -442, -247, -71], "600 K": [-709, -511, -313, -119], "900 K": [-745, -546, -348, -152]}, "third": {"300 K": [-663, -465, -270, -99], "600 K": [-739, -540, -342, -147], "900 K": [-766, -568, -369, -166]}}, "conductivity_over_relaxation_time_1e18_per_ohm_m_s": {"300 K": [0.01, 0.1, 0.98, 7.5], "600 K": [0.0064, 0.064, 0.63, 4.9], "900 K": [0.0042, 0.042, 0.41, 3.4]}, "conductivity_over_relaxation_time_by_axis_1e18_per_ohm_m_s": {"best conducting": {"300 K": [0.021, 0.21, 2.1, 16], "600 K": [0.013, 0.13, 1.3, 10], "900 K": [0.0086, 0.086, 0.84, 6.9]}, "second": {"300 K": [0.0063, 0.063, 0.61, 4.5], "600 K": [0.0039, 0.039, 0.37, 2.9], "900 K": [0.0025, 0.025, 0.24, 2.0]}, "third": {"300 K": [0.0027, 0.027, 0.27, 2.4], "600 K": [0.002, 0.02, 0.2, 1.7], "900 K": [0.0015, 0.015, 0.14, 1.3]}}, "fermi_level_above_the_conduction_band_bottom_eV": {"300 K": [-0.13, -0.07, -0.01, 0.08], "600 K": [-0.33, -0.21, -0.09, 0.05], "900 K": [-0.55, -0.37, -0.19, 0.0]}, "conductivity_mass_in_electron_masses": {"300 K": [2.8, 2.8, 2.9, 3.8], "600 K": [4.4, 4.4, 4.5, 5.8], "900 K": [6.7, 6.8, 6.9, 8.4]}, "seebeck_mass_in_electron_masses": {"300 K": [3.2, 3.2, 3.2, 2.7], "600 K": [2.8, 2.8, 2.7, 2.4], "900 K": [2.4, 2.4, 2.4, 2.1]}, "highest_power_factor_over_relaxation_time_1e10_W_per_m_K2_s": {"300 K": 7.4, "600 K": 9.3, "900 K": 8.5}, "doping_at_that_power_factor_per_cm3": {"300 K": 3e+20, "600 K": 4e+20, "900 K": 6e+20}, "seebeck_coefficient_at_that_power_factor_microvolt_per_K": {"300 K": -168, "600 K": -191, "900 K": -199}, "gap_of_these_bands_eV": 2.83}, "structure": {"cell": {"a": 4.584, "b": 6.789, "c": 11.375, "alpha": 83.32, "beta": 86.68, "gamma": 74.77}, "sites": [["K", "2i", 0.0827, 0.2133, 0.1132], ["C", "2i", 0.411, 0.7886, 0.5309], ["C", "2i", 0.4933, 0.2531, 0.6771], ["O", "2i", 0.2426, 0.3794, 0.8863], ["O", "2i", 0.3624, 0.8191, 0.0261], ["N", "2i", 0.2197, 0.3715, 0.6593], ["N", "2i", 0.2294, 0.8797, 0.616], ["N", "2i", 0.3312, 0.3339, 0.4262], ["N", "2i", 0.3304, 0.8239, 0.4141], ["N", "2i", 0.3581, 0.3183, 0.3092], ["N", "2i", 0.364, 0.8109, 0.2178], ["N", "2i", 0.3823, 0.808, 0.7156], ["N", "2i", 0.4981, 0.2544, 0.8805], ["H", "2i", 0.0889, 0.4284, 0.7281], ["H", "2i", 0.1218, 0.9282, 0.3951], ["H", "2i", 0.1439, 0.4061, 0.5751]], "relaxed_in": "r²SCAN+rVV10", "starting_structure": "a measured one from the Crystallography Open Database"}, "ground_state": {"method": "r²SCAN+rVV10", "program": "dft", "energy_above_hull_meV_per_atom": 365, "magnetic_order": "none"}, "notes_on_the_results": {"notes": ["The bands have a gap of 2.83 eV, against a gap of 2.83 eV without spin–orbit coupling.", "Within 0.3 eV of their bottom, the conduction bands have minima at the zone-boundary point k = (0.5, 0, 0.5) (one valley) and at the zone-boundary point k = (0.5, 0.5, 0.5) (one valley, 0.18 eV higher). Here k is in the reciprocal axes of the conventional cell. Valleys with a barrier of under 15 meV between them count as one. Where two bands cross, the interpolation can make the crossing look like a valley.", "The sums count the calculated bands' states within 1.2 eV of the band edges, with BoltzTraP2's limit on the Fermi function's argument (fd._FD_XMAX) set to 60. For the second set, our script finds the mean squared velocity at each energy in bins of 0.005 meV, on up to eight randomly shifted k-meshes.", "BoltzTraP2 interpolated the bands from 1,108 k-points that symmetry leaves distinct, and misses further points near the edges by about 1 meV. The crystal's lattice planes lie up to 11.3 Å apart, so each k-point near a band edge was put on a line of 16 across the zone, at right angles to those planes. As a check, the sums were repeated with lines of half as many, and with a Fourier series that is smoother from one line to the next, each time with other random shifts. That changes the given tables of Seebeck coefficients and conductivities by 1% or less, with a coefficient's size taken as at least 86 μV/K and at most 500.", "The remaining notes are on the crystal's structure and ground state.", "Its volume ends 5% smaller than in the measured structure from which it began."]}, "run_times": {"this_property": ["r²SCAN single point, 2 runs (32 atoms): 8 s (30 k-points) and 15 s (128 k-points) on 16 vCPUs (AMD EPYC).", "r²SCAN single point with band energies, 3 runs (32 atoms, 30 k-points): from 6 s (bands at 15 k-points) to 14 s (bands at 130 k-points) on 16 vCPUs (AMD EPYC), summing to 28 s.", "r²SCAN+SOC single point with band energies, 2 runs (32 atoms, 30 k-points): 24 s (bands at 68 k-points) and 51 s (bands at 106 k-points) on 16 vCPUs (AMD EPYC).", "r²SCAN+SOC single point with band energies, 4 runs (32 atoms, 30 k-points, bands at 243 k-points): 77 s to 4.8 min each on 16 vCPUs (Intel Xeon), summing to 9.0 min.", "BoltzTraP2, band interpolation and Boltzmann transport, 3 runs (32 atoms, 8 bands): from 13 s (556 irreducible k-points) to 28 s (1,108 irreducible k-points) on 4 vCPUs (AMD EPYC), summing to 68 s.", "BoltzTraP2, band interpolation and search for valleys (32 atoms, 8 bands, 142 irreducible k-points): 2 s on 4 vCPUs (Intel Xeon).", "Together these used 3.0 vCPU-hours."]}}